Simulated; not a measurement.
{"formula": "WO3", "space_group": "P2_1/c", "property": "an error bar on a formation energy", "method": {"name": "BEEF-vdW's ensemble, starting from the crystal as relaxed in r²SCAN", "program": "VASP 6.6.1", "settings": {"compare": "elements"}, "run_in": "BEEF-vdW", "as_run": ["Energies in BEEF-vdW, by VASP. Each spread is one standard deviation over its ensemble of functionals, with the structures and densities held.", "The crystal was relaxed again in BEEF-vdW, without spin, as its ground state had no moments, and its volume grew by 6.3% and its space group became Pbcn."], "by_quantity": ["formation energy: BEEF-vdW, with its ensemble's spread"], "in_general": "The crystal, its elements and competing phases are relaxed in BEEF-vdW, which has an ensemble of variants (Wellendorff et al., 2012). All variants are GGAs with the same dispersion, so their spread misses shared errors. Of our 124 nonmagnetic compounds, 65% had a measured enthalpy within one spread. BEEF-vdW's formation enthalpies averaged 0.18 eV per atom too shallow for insulators, 0.12 for carbides, nitrides and borides, and about right for intermetallics. VASP gives the energies, their parts, forces and stresses, and ASE makes the ensemble's members from the parts. Our own scripts step the structures to their minima, take differences between phases, and work out the members' spread and shares."}, "notes": ["Energies in BEEF-vdW, by VASP. Each spread is one standard deviation over its ensemble of functionals, with the structures and densities held.", "It wasn't set against any competing phase."], "structure": {"cell": {"a": 7.341, "b": 7.554, "c": 10.603, "beta": 133.12}, "sites": [["W", "4e", 0.0331, 0.0301, 0.2807], ["W", "4e", 0.4688, 0.5255, 0.7168], ["O", "4e", 0.0229, 0.2406, 0.7353], ["O", "4e", 0.2134, 0.0106, 0.9951], ["O", "4e", 0.2238, 0.0355, 0.5055], ["O", "4e", 0.2787, 0.5339, 0.2787], ["O", "4e", 0.2801, 0.5336, 0.7807], ["O", "4e", 0.5026, 0.7405, 0.2206]], "relaxed_in": "r²SCAN", "starting_structure": "a measured one from the Crystallography Open Database"}, "values": {"formation_energy_in_BEEF-vdW_in_eV_per_atom": -2.151, "spread_of_the_formation_energy_over_BEEF-vdW's_ensemble_in_eV_per_atom": 0.262}, "notes_on_the_results": {"notes": ["The crystal was relaxed again in BEEF-vdW, without spin, as its ground state had no moments, and its volume grew by 6.3% and its space group became Pbcn.", "Formation energy: −2.151 eV per atom, with a spread of 0.262, from bcc W (space group Im-3m) and O₂ molecules."], "on_the_method": {"uncertainty_of_the_calculation": {"formation energy": "0.26 eV per atom"}}}, "run_times": {"this_calculation": ["VASP, BEEF-vdW single point (32 atoms, 16 k-points, light settings): 93 s on 32 vCPUs (AMD EPYC).", "The learned potential PET-OMat, finite-difference Hessian to precondition DFT's relaxation, 3 runs (32 atoms): 18 to 23 s each on 4 vCPUs (AMD EPYC), summing to 61 s.", "VASP, BEEF-vdW relaxation, 3 runs (32 atoms): from 11 min (48 k-points, 3 steps) to 26 min (16 k-points, 17 steps) on 32 vCPUs, summing to 54 min.", "VASP, BEEF-vdW single point with its error ensemble (32 atoms, 48 k-points): 3.7 min on 32 vCPUs (AMD EPYC).", "VASP, BEEF-vdW single point with its error ensemble, 2 runs: 21 s (1 atom, 19×19×19 k-mesh) and 4.4 min (2 atoms, 1 k-point, spin-polarised) on 16 vCPUs (AMD EPYC).", "Together these used 33 vCPU-hours."]}}